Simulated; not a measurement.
{"formula": "CrTeS", "space_group": "F-43m", "property": "magnetic ground state among collinear orders", "method": {"name": "r²SCAN", "program": "dft", "known_error": "On metals of V to Ni other than oxides and halides in our tests, it told rightly whether a magnet has a net moment or is an antiferromagnet in 82 of 96, made strong magnets' net moments 14% too large on average, and gave moments to 13 of 22 that have no magnetic order. Its competing phases and elements may have used one too. Put on one zero, their energies agreed within 0.13 meV per atom in nine of ten, but about one magnetic run in fifty ended in another state."}, "notes": ["The moments are spins alone, and a site's is that within a sphere whose radius is about 0.4 of its atom's shortest bond.", "The values with spin–orbit coupling rest on a further run, with no atom moved and the spins started along c. All the others leave it out.", "Without a U, r²SCAN can turn an insulating sulfide or selenide with moments into a metal, as r²SCAN did GaV₄S₈ in our tests, though most such metals had no gap in HSE06 either.", "r²SCAN can give a metal moments that are too large, or that the real one lacks, and can choose the wrong order."], "caution": "Some of these results are doubtful; see the notes after them.", "values": {"magnetic_order": "antiferromagnetic", "kind_of_order_is_decided_in_this_method": true, "net_moment_μB_per_formula_unit": 0.0, "site_moments_μB": {"Cr": [2.46, -2.46], "Te": [0.11, -0.11], "S": [0.06, -0.06]}, "with_spin_orbit": {"sizes_of_spin_moments_μB": {"Cr": 2.46}}, "without_it_on_the_same_k_points": {"sizes_of_spin_moments_μB": {"Cr": 2.46}}, "list_of_orders": [{"order": "the ground state's order (spins opposed in 2/3 of the Cr–Cr pairs at 3.08 Å, none at 4.19 Å and 2/3 at 6.32 Å)", "energy_meV_per_magnetic_atom": -52}, {"order": "spins opposed in 2/3 of the Cr–Cr pairs at 3.08 Å, 2/3 at 4.19 Å and 2/3 at 6.32 Å", "energy_meV_per_magnetic_atom": -10.3}, {"order": "spins opposed in 2/3 of the Cr–Cr pairs at 3.08 Å, 2/3 at 4.19 Å and 1/3 at 6.32 Å", "energy_meV_per_magnetic_atom": -2.1}, {"order": "parallel spins", "energy_meV_per_magnetic_atom": 0}]}, "structure": {"cell": {"a": 10.275}, "sites": [["Cr", "16e", 0.1058, 0.1058, 0.1058], ["Te", "16e", 0.3706, 0.3706, 0.3706], ["S", "16e", 0.8807, 0.8807, 0.8807]], "relaxed_in": "r²SCAN", "starting_structure": "a calculated one from the Open Quantum Materials Database"}, "ground_state": {"method": "r²SCAN", "program": "dft", "energy_above_hull_meV_per_atom": 125}, "notes_on_the_results": {"notes": ["By their coarse meshes of k-points, the list's energies can be several meV off.", "Spins are opposed in 2/3 of the Cr–Cr pairs at 3.08 Å and in none at 4.19 Å. The spins form (100) layers 2.2 to 3.0 Å apart, two up and two down.", "This is the lowest state found from 25 collinear starts. The list's distances and energies, per Cr, are from rougher runs with fewer k-points, on one structure close to the final one. With the two compared states relaxed and with the full k-points, this state lies 20 meV per Cr below parallel spins. The list leaves out further states, from +39 up.", "In its magnetic order, a distortion strains the crystal by up to 1.1% and shifts atoms by up to 0.03 Å, which is averaged out in the structure that is given. Before that averaging, Cr has 3 S (2 at 2.31 and 1 at 2.34 Å)."]}}